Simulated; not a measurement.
{"formula": "CsMnAmSe3", "space_group": "Cmcm", "property": "band gap", "method": {"name": "HSE06, without phonons or spin–orbit coupling", "program": "our DFT code", "known_error": "We have no test on such magnets, and in our tests on four magnetic dioxides of actinides HSE06 missed the measured gap by 0.3 eV on average."}, "notes": ["Whether the gap is direct is judged in the zone of the magnetic cell, which is twice as large as the crystal's primitive cell and folds its bands.", "With americium this gap may depend on the code: in our one test, of its diiodide, VASP's was 0.4 eV narrower than our DFT code's.", "HSE06 can hold up moments and open a false gap in a compound that is really a metal, as many with one d electron or a mixed valence are.", "Spin–orbit coupling, which is left out, splits a partly filled f shell, and may change this gap markedly.", "The remaining notes are on the crystal's structure and ground state.", "Nearly all the compounds of Am from which the hull is built are copies of like elements' compounds, so a missing competing phase is likelier than usual.", "A partly filled 5f shell has several states in r²SCAN, and a calculation can end in one that is up to 0.1 eV per atom above the lowest, with another gap and another ranking of the magnetic orders. In our tests against measurement, r²SCAN bound trivalent americium too weakly, by about 0.8 eV for each Am atom, and tetravalent by 0.4. So it can make americium divalent where it really isn't.", "The ground state's moments on americium are the spins alone, without the orbital moments that spin–orbit coupling brings. In trivalent americium, the usual kind, the orbital moment cancels the spin, so americium may really have no moment.", "r²SCAN puts the filled 5f levels of americium too high and the empty ones too low, so the real gap may be much wider than r²SCAN's.", "r²SCAN+rVV10 can choose the wrong magnetic order, or give one to a crystal that really has none."], "caution": "The crystal's structure or ground state is in some doubt; see the notes after the results.", "structure": {"cell": {"a": 4.289, "b": 15.556, "c": 11.255}, "sites": [["Cs", "4c", 0, 0.2604, 0.25], ["Mn", "4c", 0, 0.5387, 0.25], ["Am", "4a", 0, 0, 0], ["Se", "4c", 0, 0.9471, 0.25], ["Se", "8f", 0, 0.3798, 0.5605]], "relaxed_in": "r²SCAN+rVV10", "starting_structure": "a guess, made by putting other elements into another crystal's structure, with its cell estimated from like compounds, by learned potentials and a fit to DFT's volumes"}, "values": {"band_gap_eV": 1.48, "gap_type": "indirect", "least_direct_gap_eV": 1.52, "band_gap_with_spin_orbit_eV": null}, "ground_state": {"method": "r²SCAN+rVV10", "program": "our DFT code", "energy_above_hull_meV_per_atom": 19, "band_gap_eV": 0.24, "band_gap_with_spin_orbit_eV": 0.23, "magnetic_order": "antiferromagnetic"}, "notes_on_the_results": {"notes": ["HSE06 with spin–orbit coupling isn't set up here for magnets. The change that the coupling makes in r²SCAN+rVV10 would leave a gap of 1.47 eV, but what it does to this partly filled shell there needn't hold in HSE06.", "The remaining notes are on the crystal's structure and ground state.", "In its magnetic order, a distortion strains the crystal by up to 0.3% and shifts atoms by up to 0.04 Å, which is averaged out in the structure that is given.", "The ground state's band edges weren't searched for again with spin–orbit coupling, so its gap with that may be too wide."]}, "run_times": {"this_property": ["Our DFT code, HSE06 single point with band energies, 2 runs (24 atoms, 12 k-points, bands at 8 k-points, spin-polarised): 21 to 32 min each on 32 vCPUs (Intel Xeon).", "Our DFT code, PBEsol+U single point, 2 runs (24 atoms, 4 k-points, spin-polarised): 56 s to 3.0 min each on 4 vCPUs (Intel Xeon).", "Our DFT code, PBEsol+U search for the lowest filling of the orbitals (24 atoms, 4 k-points, spin-polarised, light settings): 8.5 min on 4 vCPUs (Intel Xeon).", "Together these used 29 vCPU-hours."]}}